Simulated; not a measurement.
{"series": "A free film of cubic (fluorite, Fm-3m) CeO2 with (110) faces, 8 layers of cations thick, at its crystal's own lattice, with n × (HF taken up) on each face of the cell", "what_changes": "the number n", "about": "These values are gathered from the members' own records, and the series may have further members that aren't given here. A pair of members is compared in the methods that have both. The methods disagree on it if two put it in opposite orders, each by more than any stated margin, and it's otherwise too close to tell if one is within that margin. Signs are counted likewise. A percentage is null where the mean size is within the margin. Agreement between methods doesn't show that they're right.", "quantities": [{"quantity": "the mean surface energy of its two faces, against free HF at 0 K, in J/m²", "methods_and_checks": ["Single points, in VASP unless another code is named, on r²SCAN+rVV10 structures that the learned potential PET-MAD searched, at 0 K with static nuclei. One-shot HSE06 is HSE06's energy and levels on r²SCAN+rVV10's orbitals, without self-consistency. It hasn't been checked against measurements. A search with twice the effort, from another seed, found a lower form, by over 0.02 J/m², in 3 of 34 films with an ending or moved ions that keep their phase. The largest gain was 0.09 J/m², or 8% of their mean surface energy. The records give the forms so found, but a film with no such start may have missed as much."], "members": [{"member": "n = 2", "r²SCAN+rVV10": 0.109, "r²SCAN": -0.056, "PBEsol": -0.021, "LDA": 0.003, "one-shot HSE06": -0.103}, {"member": "n = 4", "r²SCAN+rVV10": -0.96, "r²SCAN": -1.04, "PBEsol": -0.915, "LDA": -1.147, "one-shot HSE06": -0.95}], "agreement": {"margin": 0.02, "all methods": {"on_each_member's_sign": {"agree": 1, "disagree": 1}, "on_each_pair's_order": {"agree": 1, "disagree": 0}}, "r²SCAN against r²SCAN+rVV10": {"on_each_member's_sign": {"agree": 1, "disagree": 1}, "on_each_pair's_order": {"agree": 1, "disagree": 0}, "mean_difference": -0.123, "mean_absolute_difference_as_percent_of_the_mean_size": 22.9, "mean_absolute_difference_in_changes_between_members_as_percent_of_their_mean_size": 8.0}, "PBEsol against r²SCAN+rVV10": {"on_each_member's_sign": {"agree": 1, "disagree": 1}, "on_each_pair's_order": {"agree": 1, "disagree": 0}, "mean_difference": -0.0425, "mean_absolute_difference_as_percent_of_the_mean_size": 16.4, "mean_absolute_difference_in_changes_between_members_as_percent_of_their_mean_size": 16.4}, "LDA against r²SCAN+rVV10": {"on_each_member's_sign": {"agree": 1, "disagree": 0, "too_close_to_tell": 1}, "on_each_pair's_order": {"agree": 1, "disagree": 0}, "mean_difference": -0.147, "mean_absolute_difference_as_percent_of_the_mean_size": 27.4, "mean_absolute_difference_in_changes_between_members_as_percent_of_their_mean_size": 7.6}, "one-shot HSE06 against r²SCAN+rVV10": {"on_each_member's_sign": {"agree": 1, "disagree": 1}, "on_each_pair's_order": {"agree": 1, "disagree": 0}, "mean_difference": -0.101, "mean_absolute_difference_as_percent_of_the_mean_size": 20.8, "mean_absolute_difference_in_changes_between_members_as_percent_of_their_mean_size": 20.8}}}, {"quantity": "the film's energy over the compound's usual crystal, against free HF at 0 K, in meV per cation", "methods_and_checks": ["Single points, in VASP unless another code is named, on r²SCAN+rVV10 structures that the learned potential PET-MAD searched, at 0 K with static nuclei. One-shot HSE06 is HSE06's energy and levels on r²SCAN+rVV10's orbitals, without self-consistency. It hasn't been checked against measurements. A search with twice the effort, from another seed, found a lower form, by over 0.02 J/m², in 3 of 34 films with an ending or moved ions that keep their phase. The largest gain was 0.09 J/m², or 8% of their mean surface energy. The records give the forms so found, but a film with no such start may have missed as much."], "members": [{"member": "n = 2", "r²SCAN+rVV10": 35.5, "r²SCAN": -18.3, "PBEsol": -6.8, "LDA": 1.0, "one-shot HSE06": -33.5}, {"member": "n = 4", "r²SCAN+rVV10": -312.0, "r²SCAN": -337.8, "PBEsol": -297.2, "LDA": -372.8, "one-shot HSE06": -308.8}], "agreement": {"margin": 3.0, "all methods": {"on_each_member's_sign": {"agree": 1, "disagree": 1}, "on_each_pair's_order": {"agree": 1, "disagree": 0}}, "r²SCAN against r²SCAN+rVV10": {"on_each_member's_sign": {"agree": 1, "disagree": 1}, "on_each_pair's_order": {"agree": 1, "disagree": 0}, "mean_difference": -39.8, "mean_absolute_difference_as_percent_of_the_mean_size": 22.9, "mean_absolute_difference_in_changes_between_members_as_percent_of_their_mean_size": 8.1}, "PBEsol against r²SCAN+rVV10": {"on_each_member's_sign": {"agree": 1, "disagree": 1}, "on_each_pair's_order": {"agree": 1, "disagree": 0}, "mean_difference": -13.7, "mean_absolute_difference_as_percent_of_the_mean_size": 16.4, "mean_absolute_difference_in_changes_between_members_as_percent_of_their_mean_size": 16.4}, "LDA against r²SCAN+rVV10": {"on_each_member's_sign": {"agree": 1, "disagree": 0, "too_close_to_tell": 1}, "on_each_pair's_order": {"agree": 1, "disagree": 0}, "mean_difference": -47.7, "mean_absolute_difference_as_percent_of_the_mean_size": 27.4, "mean_absolute_difference_in_changes_between_members_as_percent_of_their_mean_size": 7.6}, "one-shot HSE06 against r²SCAN+rVV10": {"on_each_member's_sign": {"agree": 1, "disagree": 1}, "on_each_pair's_order": {"agree": 1, "disagree": 0}, "mean_difference": -32.9, "mean_absolute_difference_as_percent_of_the_mean_size": 20.8, "mean_absolute_difference_in_changes_between_members_as_percent_of_their_mean_size": 20.8}}}, {"quantity": "the film's gap, in eV", "methods_and_checks": ["Single points, in VASP unless another code is named, on r²SCAN+rVV10 structures that the learned potential PET-MAD searched, at 0 K with static nuclei. One-shot HSE06 is HSE06's energy and levels on r²SCAN+rVV10's orbitals, without self-consistency. The crystals' ionisation energies in HSE06, one-shot or self-consistent, against 9 from photoemission on oxides and GaN: 7% off on average (our mark is 10%), and 3 are too large in size; the changes between them are 71% off (mark 50%), and 24 of 27 go the right way. This missed our marks. A search with twice the effort, from another seed, found a lower form, by over 0.02 J/m², in 3 of 34 films with an ending or moved ions that keep their phase. The largest gain was 0.09 J/m², or 8% of their mean surface energy. The records give the forms so found, but a film with no such start may have missed as much. With hydrogen on the faces, the levels depend on which of several nearly tied arrangements is lowest. In 33 of our first 94 watered films with several forms, those within 0.1 eV of each other differed by over 0.5 eV in the vacuum's step, and by up to 1.9 eV, or 30% of an ionisation energy. One-shot gaps are wider than self-consistent ones by 10% in TiO2, 32% in CeO2, and within 5% of them in our other compounds that had both."], "members": [{"member": "n = 2", "r²SCAN+rVV10": 2.08, "one-shot HSE06": 4.36}, {"member": "n = 4", "r²SCAN+rVV10": 2.16, "one-shot HSE06": 4.51}], "agreement": {"margin": 0.05, "one-shot HSE06 against r²SCAN+rVV10": {"on_each_member's_sign": {"agree": 2, "disagree": 0}, "on_each_pair's_order": {"agree": 1, "disagree": 0}, "mean_difference": 2.31, "mean_absolute_difference_as_percent_of_the_mean_size": 109.2, "mean_absolute_difference_in_changes_between_members_as_percent_of_their_mean_size": 87.5}}}, {"quantity": "the crystal's ionisation energy through the film's faces, as their mean, in eV", "methods_and_checks": ["Single points, in VASP unless another code is named, on r²SCAN+rVV10 structures that the learned potential PET-MAD searched, at 0 K with static nuclei. One-shot HSE06 is HSE06's energy and levels on r²SCAN+rVV10's orbitals, without self-consistency. The crystals' ionisation energies in HSE06, one-shot or self-consistent, against 9 from photoemission on oxides and GaN: 7% off on average (our mark is 10%), and 3 are too large in size; the changes between them are 71% off (mark 50%), and 24 of 27 go the right way. This missed our marks. A search with twice the effort, from another seed, found a lower form, by over 0.02 J/m², in 3 of 34 films with an ending or moved ions that keep their phase. The largest gain was 0.09 J/m², or 8% of their mean surface energy. The records give the forms so found, but a film with no such start may have missed as much. With hydrogen on the faces, the levels depend on which of several nearly tied arrangements is lowest. In 33 of our first 94 watered films with several forms, those within 0.1 eV of each other differed by over 0.5 eV in the vacuum's step, and by up to 1.9 eV, or 30% of an ionisation energy. One-shot gaps are wider than self-consistent ones by 10% in TiO2, 32% in CeO2, and within 5% of them in our other compounds that had both."], "members": [{"member": "n = 2", "r²SCAN+rVV10": 7.75, "one-shot HSE06": 8.27}, {"member": "n = 4", "r²SCAN+rVV10": 7.67, "one-shot HSE06": 8.19}], "agreement": {"margin": 0.05, "one-shot HSE06 against r²SCAN+rVV10": {"on_each_member's_sign": {"agree": 2, "disagree": 0}, "on_each_pair's_order": {"agree": 1, "disagree": 0}, "mean_difference": 0.52, "mean_absolute_difference_as_percent_of_the_mean_size": 6.7, "mean_absolute_difference_in_changes_between_members_as_percent_of_their_mean_size": 0.0}}}, {"quantity": "the energy of the change from the bare film, against free HF at 0 K, in eV for each (HF taken up)", "methods_and_checks": ["Single points, in VASP unless another code is named, on r²SCAN+rVV10 structures that the learned potential PET-MAD searched, at 0 K with static nuclei. One-shot HSE06 is HSE06's energy and levels on r²SCAN+rVV10's orbitals, without self-consistency. It hasn't been checked against measurements. A search with twice the effort, from another seed, found a lower form, by over 0.02 J/m², in 3 of 34 films with an ending or moved ions that keep their phase. The largest gain was 0.09 J/m², or 8% of their mean surface energy. The records give the forms so found, but a film with no such start may have missed as much."], "members": [{"member": "n = 2", "r²SCAN+rVV10": -1.723, "r²SCAN": -1.655, "PBEsol": -1.527, "LDA": -1.739, "one-shot HSE06": -1.645}, {"member": "n = 4", "r²SCAN+rVV10": -1.556, "r²SCAN": -1.467, "PBEsol": -1.344, "LDA": -1.617, "one-shot HSE06": -1.373}], "agreement": {"margin": 0.03, "all methods": {"on_each_member's_sign": {"agree": 2, "disagree": 0}, "on_each_pair's_order": {"agree": 1, "disagree": 0}}, "r²SCAN against r²SCAN+rVV10": {"on_each_member's_sign": {"agree": 2, "disagree": 0}, "on_each_pair's_order": {"agree": 1, "disagree": 0}, "mean_difference": 0.0785, "mean_absolute_difference_as_percent_of_the_mean_size": 4.8, "mean_absolute_difference_in_changes_between_members_as_percent_of_their_mean_size": 12.6}, "PBEsol against r²SCAN+rVV10": {"on_each_member's_sign": {"agree": 2, "disagree": 0}, "on_each_pair's_order": {"agree": 1, "disagree": 0}, "mean_difference": 0.204, "mean_absolute_difference_as_percent_of_the_mean_size": 12.4, "mean_absolute_difference_in_changes_between_members_as_percent_of_their_mean_size": 9.6}, "LDA against r²SCAN+rVV10": {"on_each_member's_sign": {"agree": 2, "disagree": 0}, "on_each_pair's_order": {"agree": 1, "disagree": 0}, "mean_difference": -0.0385, "mean_absolute_difference_as_percent_of_the_mean_size": 2.3, "mean_absolute_difference_in_changes_between_members_as_percent_of_their_mean_size": 26.9}, "one-shot HSE06 against r²SCAN+rVV10": {"on_each_member's_sign": {"agree": 2, "disagree": 0}, "on_each_pair's_order": {"agree": 1, "disagree": 0}, "mean_difference": 0.131, "mean_absolute_difference_as_percent_of_the_mean_size": 8.0, "mean_absolute_difference_in_changes_between_members_as_percent_of_their_mean_size": 62.9}}}, {"quantity": "the mean surface stress, in N/m", "methods_and_checks": ["Single points, in VASP unless another code is named, on r²SCAN+rVV10 structures that the learned potential PET-MAD searched, at 0 K with static nuclei. One-shot HSE06 is HSE06's energy and levels on r²SCAN+rVV10's orbitals, without self-consistency. It hasn't been checked against measurements. A search with twice the effort, from another seed, found a lower form, by over 0.02 J/m², in 3 of 34 films with an ending or moved ions that keep their phase. The largest gain was 0.09 J/m², or 8% of their mean surface energy. The records give the forms so found, but a film with no such start may have missed as much."], "members": [{"member": "n = 2", "r²SCAN+rVV10": 0.31}, {"member": "n = 4", "r²SCAN+rVV10": -0.22}]}]}